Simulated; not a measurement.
{"formula": "MnFeRhSi", "space_group": "F-43m", "property": "relaxed structure and formation energy", "method": {"name": "r²SCAN", "program": "dft", "known_error": "On magnetic metals in our tests, it missed measured formation enthalpies by 0.08 eV per atom and volumes by 2% on average. Its competing phases and elements may have used any of our builds. Put on one zero, their energies agreed within 0.13 meV per atom in nine of ten, but about one magnetic run in fifty ended in another state."}, "notes": ["A learned potential took the relaxation's first steps, and DFT finished it. No distortion of lower symmetry was looked for, except any that an order of spins or orbitals brings, so the crystal may be unstable against one.", "The hull is built from a list of measured and predicted phases of these elements, in the same method. Most of those were relaxed by a learned potential and then loosely by DFT, which in a few left the potential's cell as it was.", "In our tests the cohesive energies of 22 transition metals missed by 0.4 eV per atom on average, and a compound carries its elements' errors in proportion.", "The states at the Fermi level are averaged over about 0.1 eV.", "Our list of phases has no other structure of this formula, so none was compared.", "r²SCAN puts the magnetic metals Cr, Fe and Co too low in energy beside many of their compounds, so one that has been made can seem unstable, most of all where that element is among its competing phases. In our tests, the formation energies of CoSb, Co₂P, Zr₂Co, HfCo₂, FeGe, FeSi and Cr₃Si lay about 0.1 to 0.2 eV per atom above measured ones, but those of Pt's alloys with Cr or Fe (CrPt₃, FePt, FePt₃ and Fe₃Pt) lay about as far below.", "r²SCAN can give a metal moments that are too large, or that the real one lacks, and can choose the wrong order."], "caution": "Some of these results are doubtful; see the notes after them.", "structure": {"cell": {"a": 5.8}, "sites": [["Mn", "4a", 0, 0, 0], ["Fe", "4c", 0.25, 0.25, 0.25], ["Rh", "4d", 0.75, 0.75, 0.75], ["Si", "4b", 0.5, 0.5, 0.5]], "relaxed_in": "r²SCAN", "before_relaxation": {"source": "a calculated one from the Open Quantum Materials Database", "space_group": "F-43m", "cell": {"a": 5.789}, "sites": [["Mn", "4a", 0, 0, 0], ["Fe", "4c", 0.25, 0.25, 0.25], ["Rh", "4d", 0.75, 0.75, 0.75], ["Si", "4b", 0.5, 0.5, 0.5]]}}, "values": {"formation_energy_eV_per_atom": -0.423, "energy_above_hull_meV_per_atom": 120, "cohesive_energy_eV_per_atom": 4.92, "band_gap_eV": 0.0, "states_at_fermi_level_per_eV_per_atom": 0.37, "unenhanced_sommerfeld_coefficient_mJ_per_K2_per_mol_of_atoms": 0.87, "density_g_per_cm3": 8.23, "volume_Å3_per_atom": 12.2, "magnetic_order": "antiferromagnetic", "kind_of_order_is_decided_in_this_method": true, "net_moment_μB_per_formula_unit": 0.0, "dimensions_of_bonding": 3, "is_polar": false, "nearest_neighbours_Å": {"Fe–Si": 2.51, "Mn–Fe": 2.51, "Rh–Si": 2.51}, "neighbours": {"Mn": "4 Fe at 2.51 Å, 4 Rh at 2.51 Å and 6 Si at 2.90 Å", "Fe": "4 Mn at 2.51 Å, 4 Si at 2.51 Å and 6 Rh at 2.90 Å", "Rh": "4 Si at 2.51 Å, 4 Mn at 2.51 Å and 6 Fe at 2.90 Å", "Si": "4 Fe at 2.51 Å, 4 Rh at 2.51 Å and 6 Mn at 2.90 Å"}, "lowest_mixture_of_other_formulas": [{"formula": "MnRhSi", "space_group": "Pnma", "share_of_atoms": 0.75, "formation_energy_eV_per_atom": -0.724, "structure_is_from": "the Materials Project"}, {"formula": "Fe", "share_of_atoms": 0.25}], "energy_above_that_mixture_meV_per_atom": 120}, "notes_on_the_results": {"notes": ["The formation energy is relative to antiferromagnetic δ-Mn (lower in r²SCAN than its usual form), ferromagnetic bcc Fe, fcc Rh and diamond Si.", "In its magnetic order, a distortion strains the crystal by up to 0.8% and shifts atoms by up to 0.09 Å, which is averaged out in the structure that is given."]}, "run_times": {"relaxation_and_ground_state": ["The learned potential PET-OMat, first guess at the structure, which DFT may not use (4 atoms): 11 s on 4 vCPUs (AMD EPYC).", "r²SCAN single point, 14 runs (spin-polarised): from 6 s (4 atoms, 1,024 k-points, light settings) to 65 s (16 atoms, 256 k-points, light settings) on 4 vCPUs (Intel Xeon), summing to 4.8 min.", "r²SCAN single point, 8 runs (spin-polarised): from 8 s (16 atoms, 256 k-points, light settings) to 78 s (16 atoms, 1,024 k-points) on 16 vCPUs (Intel Xeon), summing to 4.2 min.", "r²SCAN relaxation, 3 runs (4 atoms, 9×9×9 k-mesh, spin-polarised): from 14 s (6 steps) to 22 s (5 steps) on 4 vCPUs (Intel Xeon), summing to 58 s.", "r²SCAN relaxation, 7 runs (spin-polarised): from 7 s (4 atoms, 16×16×16 k-mesh, 2 steps) to 55 s (16 atoms, 210 k-points, 7 steps) on 16 vCPUs (Intel Xeon), summing to 3.2 min.", "r²SCAN single point, 2 runs (4 atoms, spin-polarised, light settings): 10 s (1,024 k-points) and 24 s (9×9×9 k-mesh) on 4 vCPUs (Intel Xeon).", "r²SCAN single point with band energies (16 atoms, 1,024 k-points, bands at 111 k-points, spin-polarised): 66 s on 16 vCPUs (Intel Xeon).", "Together these used 2.7 vCPU-hours."]}}